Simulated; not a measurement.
{"formula": "KNa2P3O9", "space_group": "P-1", "property": "surface energy and band edges", "of": {"face": "(0 0 1)", "termination": "O, with 2 O at 0.29 Å beneath it as cut"}, "method": {"name": "r²SCAN on a slab, with HSE06 for the band edges that are marked so", "program": "dft", "known_error": "In our tests on ten faces, ionisation energies were on average 0.4 eV off in HSE06 and 0.8 in r²SCAN, and up to 1.1 and 1.7 too low (MgO), and seven faces' affinities 0.3 and 0.4 eV off on average, and up to 0.9 and 1.2; the surface energy is untested."}, "notes": ["The cut breaks 8.9 K–O (2.74 to 3.11 Å) and 4.5 Na–O (2.46 Å) bonds per nm², for the two new faces together.", "The slab is bare and stoichiometric. A learned potential (PET-OMat) chose its cut and starting positions, from which r²SCAN relaxed it, with its middle held. A reconstruction may have been missed.", "The remaining notes are on the crystal's structure and ground state.", "The gap in r²SCAN is typically 20 to 30% too narrow, by our tests."], "caution": "Some of these results are doubtful; see the notes after them.", "structure": {"cell": {"a": 6.728, "b": 6.878, "c": 9.449, "alpha": 86.91, "beta": 70.04, "gamma": 75.55}, "sites": [["K", "2i", 0.1588, 0.4648, 0.1628], ["Na", "2i", 0.2274, 0.9273, 0.8294], ["Na", "2i", 0.2851, 0.2166, 0.4869], ["P", "2i", 0.237, 0.7448, 0.4763], ["P", "2i", 0.2931, 0.9547, 0.1942], ["P", "2i", 0.3746, 0.3877, 0.7811], ["O", "2i", 0.0623, 0.6496, 0.5671], ["O", "2i", 0.1492, 0.8723, 0.3503], ["O", "2i", 0.1576, 0.0042, 0.0963], ["O", "2i", 0.248, 0.2659, 0.7386], ["O", "2i", 0.2583, 0.5785, 0.8697], ["O", "2i", 0.3326, 0.867, 0.548], ["O", "2i", 0.3943, 0.1067, 0.2294], ["O", "2i", 0.4317, 0.5682, 0.3662], ["O", "2i", 0.479, 0.7483, 0.1264]], "relaxed_in": "r²SCAN", "starting_structure": "a measured one from the Crystallography Open Database", "slab": {"atoms": 90, "thickness_A": 26.6, "surface_cell": {"a": 6.73, "b": 6.88, "gamma": 75.6}}}, "values": {"surface_energy_J_per_m2": 0.16, "ionisation_energy_eV": 7.0, "electron_affinity_eV": 0.97, "ionisation_energy_hse06_eV": 7.86, "electron_affinity_hse06_eV": 0.7, "gap_at_face_eV": 6.03, "tensile_surface_stress_averaged_over_directions_N_per_m": 0.3, "outer_atoms_move_out_from_slab_middle_A": {"O": -0.12}}, "ground_state": {"method": "r²SCAN", "program": "dft", "energy_above_hull_meV_per_atom": 1, "magnetic_order": "none"}, "notes_on_the_results": {"notes": ["The gap is wider than any in our tests, so the band edges may be off by more than in those."]}, "run_times": {"this_property": ["The learned potential PET-OMat, first guess at the structure, which DFT may not use (30 atoms): 11 s on 4 vCPUs (AMD EPYC).", "The learned potential PET-OMat, screening and relaxations of candidate slabs, 3 runs (at most 128 atoms): from 3.0 min (1 face) to 12 min (15 faces) on 16 vCPUs, summing to 19 min.", "r²SCAN relaxation in a fixed cell, 6 runs (cell with vacuum): from 19 s (60 atoms, 6 k-points, 7 steps) to 43 s (60 atoms, 9 k-points, 6 steps) on 16 vCPUs, summing to 2.9 min.", "r²SCAN single point, 12 runs: from 7 s (60 atoms, 4 k-points, cell with vacuum) to 47 s (90 atoms, 9 k-points, cell with vacuum) on 16 vCPUs, summing to 3.9 min.", "r²SCAN single point with band energies, 3 runs (90 atoms, 9 k-points, cell with vacuum): from 48 s to 1.9 min (both of those: bands at 17 k-points) on 16 vCPUs, summing to 4.0 min.", "r²SCAN single point with band energies, 2 runs (30 atoms, 18 k-points, bands at 1 k-point): 18 s each on 4 vCPUs (Intel Xeon).", "HSE06 single point with band energies (30 atoms, 18 k-points, bands at 3 k-points): 16 s on 16 vCPUs (AMD EPYC).", "HSE06 single point, 3 runs (60 atoms, 4 k-points, cell with vacuum): 31 to 50 s each on 16 vCPUs, summing to 1.9 min.", "Together these used 8.5 vCPU-hours.", "These runs were for 3 cuts of its faces together."]}}